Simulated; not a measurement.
{"property": "hyperfine couplings of a paramagnetic defect, as ESR and ENDOR would see them", "host": "monoclinic HfO₂", "formula": "HfO2", "defect": "an interstitial H next to an interstitial H", "symbol": "H_i–H_i", "charge": -1, "spin_S": "1/2", "method": "Every coupling is calculated by DFT, and not measured, in the plane-wave PAW program VASP 6.6.1 (a patched build), with the tensors as in Szász, Hornos, Marsman and Gali (Phys. Rev. B 88, 075202). Each is under its method's name: the screened hybrid HSE06; DD-PBE0, an unscreened hybrid with a share of 1/ε∞ = 0.22 of exact exchange (with ε∞ from r²SCAN in our DFT code); the meta-GGA r²SCAN; or the GGA PBEsol. With less exact exchange a trapped carrier tends to spread further. The cell has 144 sites, on r²SCAN's lattice from our DFT code, with the Γ point alone, a cutoff of 400 eV and the PAW files H, Hf_sv and O. The starting structure and the spin came from an earlier search over sites, shapes and spins, in r²SCAN and HSE06 in our DFT code. HSE06 relaxed it at that spin, aiming at forces under 0.05 eV/Å. Each method was then made self-consistent at that one structure and spin, from HSE06's orbitals. The contact term includes VASP's perturbative term for the core's polarisation at O, which VASP finds with a GGA's potential in every method. It leaves out the frozen core's polarisation at Hf. No quadrupole coupling is given for Hf, as the field gradient there depends too much on the PAW file or on spin–orbit coupling. The calculation is scalar-relativistic, with no spin–orbit coupling, and so has no g shift and no orbital term. It has no vibrations either. Nuclear spins, moments and abundances are from EasySpin's table, after Stone (IAEA INDC(NDS)-0658 and 0650).", "lab_check": "Couplings of a host's own d metal, or of a guest like it, with spin in its d shell are hardly checked, and may be as poor as those of other transition metals. For transition-metal guests' own nuclei, the method missed its check against 28 measured couplings: HSE06's median error in a coupling's size was 39%, with 8 within 30%. DD-PBE0's was 39%, r²SCAN's 51% and PBEsol's 48%. Even the 16 d³ and d⁵ ions of V to Fe, which have little orbital moment, were all too small in size in HSE06, by 30 to 57%. The 5 d⁷ and d⁸ ions of Co, Ni and Cu, whose orbital term is left out, were all too large, by 15 to 216%. For nuclei other than transition-metal guests' own, the method passed its check against 73 measured couplings of 45 centres: HSE06's median error in a coupling's size was 7%, with 65 within 30%. DD-PBE0's was 7%, r²SCAN's 10% and PBEsol's 19%. HSE06's median error in 16 measured quadrupole couplings' sizes was 8%, and 58 of 71 centres had the point group of their source's model. Signs weren't checked, and many of the measured values were read from abstracts or from others' tables. Another 8 measured centres have no finished calculation.", "known_error": "In tests in HSE06 on a few centres, the largest coupling of the atom with the most spin changed by up to 7% in a cell twice as large (5 centres, in SiC, AlN, Si₃N₄ and HfO₂), by up to 3% with a higher cutoff and finer grids (9 centres), and by under 1% when relaxed further (10). In the first two of those tests, weaker couplings changed by up to 11% and 6%. All of those were at the Γ point. For five more centres in smaller cells of InGaZnO₄, In₂O₃ and ZnO, three of them at a mean-value point, the higher cutoff and finer grids changed none by over 4%. In narrower gaps the spin reaches further, and the errors are larger: for Se⁺ in Si, in PBEsol, 512 sites on a mesh changed the nearest Si's coupling by about 20%, and a weaker one by over a factor of two. Each PAW file was tested on a few small radicals or free ions, against all-electron X2C in PySCF in the same functional, with the coupling's operator by our own code. Each isotope below has VASP's error in a for the worst test with s-like spin, and for the worst with pure p or d spin, whose a comes from polarisation alone, where there was such a test. Those errors are percentages of the all-electron HSE06 value, and a positive one lies on the side away from zero. With p or d spin, much of r²SCAN's and PBEsol's difference from HSE06 in a is this error in the core's treatment, so b and the atoms' spins compare the functionals more fairly. The field gradients weren't tested in that way. Quadrupole couplings of B, Zn, Ga, Ge and In may be somewhat off. Searching 61 defects again, with three times the random moves, found a lower state at 7 of their 183 stable charges (4%).", "definitions": "Couplings are for H = S·A·I, with the state's whole spin S, and include the sign of the isotope's magnetic moment. The isotropic part a is the contact term. The axial part b is half of the dipolar principal value of largest size, so an axial tensor has a + 2b along its axis and a − b across it. At g = 2, 28.0 MHz splits a line by 1 mT. Vzz is the electric field gradient's principal value of largest size, and η is |Vxx − Vyy|/|Vzz|. In the methods other than HSE06, b and Vzz are from the principal values whose axes lie nearest to HSE06's. An atom's spin is the net spin, in electrons, of all the space that is nearer to it than to any other atom, so a vacancy's is shared among its neighbours. The parts by angular momentum are those within its PAW sphere, which misses much of a diffuse orbital and can take in some of a neighbour's. Places are in Å from the defect's middle. They and the axes are in the Cartesian frame of the primitive cell below. A small v is a vacancy.", "notes": ["In the search this charge was never the lowest, at any Fermi level in the gap, so it would be seen only out of equilibrium, as after light or irradiation.", "Spin lies in the d shell of Hf. Except in high-spin d⁵ and octahedral d³, the missing orbital term can change its couplings by up to a factor of three, or even their sign."], "structure_in_HSE06": {"in_words": "One H lies between the sites, with 1 H at 0.84 Å, 1 Hf at 2.05 Å and 5 O at 2.10 to 2.39 Å. One H lies between the sites, with 1 H at 0.84 Å, 1 Hf at 2.04 Å and 5 O at 2.11 to 2.37 Å. Those two atoms are 0.84 Å apart.", "atoms_as_element_x_y_z_spin": ["H 0.41 0.00 0.11 0.21", "H -0.41 0.00 -0.11 0.21", "Hf -1.63 -0.20 1.51 0.13", "Hf 1.65 0.19 -1.50 0.13", "O 0.01 1.00 1.92 0.01", "O 0.02 -1.01 -1.92 0.01", "O 0.59 1.91 -0.92 0.01", "O -0.57 -1.92 0.93 0.01", "O -2.36 1.31 0.13 0.03", "O 2.38 -1.31 -0.12 0.03", "Hf -1.22 -2.39 -1.05 0.02", "Hf 1.24 2.38 1.06 0.02", "O -2.83 -1.27 -0.10 0.02", "O 2.85 1.26 0.11 0.02"]}, "spin_on_all_atoms_by_element": {"HSE06": {"H": 0.42, "Hf": 0.37, "O": 0.2}, "DD-PBE0": {"H": 0.42, "Hf": 0.37, "O": 0.21}, "r²SCAN": {"H": 0.4, "Hf": 0.38, "O": 0.22}, "PBEsol": {"H": 0.36, "Hf": 0.4, "O": 0.24}}, "isotopes": {"¹H": {"I": "1/2", "γ/2π_MHz/T": 42.577, "natural_abundance_percent": 99.9885, "tests_on_radicals": {"with s-like spin": {"all_electron_a_in_HSE06_MHz": 1440, "VASP's_error_percent": {"HSE06": 0, "r²SCAN": 1, "PBEsol": 0}}}}, "¹⁷⁷Hf": {"I": "7/2", "γ/2π_MHz/T": 1.728, "Q_barn": 3.37, "natural_abundance_percent": 18.6, "tests_on_radicals": {"with pure d spin": "none", "with s-like spin": {"all_electron_a_in_HSE06_MHz": 511, "VASP's_error_percent": {"HSE06": 10, "r²SCAN": 10, "PBEsol": 12}}, "VASP's_error_in_b_in_HSE06_percent": -7}}, "¹⁷O": {"I": "5/2", "γ/2π_MHz/T": -5.774, "Q_barn": -0.0256, "natural_abundance_percent": 0.038, "tests_on_radicals": {"with s-like spin": {"all_electron_a_in_HSE06_MHz": -275, "VASP's_error_percent": {"HSE06": 3, "r²SCAN": 15, "PBEsol": 6}}, "with pure p spin": {"all_electron_a_in_HSE06_MHz": -58.8, "VASP's_error_percent": {"HSE06": 5, "r²SCAN": 69, "PBEsol": 19}}, "VASP's_error_in_b_in_HSE06_percent": 2}}}, "about_the_shells": "No symmetry was imposed on the runs. The approximate point group has those of the crystal's operations that keep the nearby atoms within 0.07 Å (0.2 Å in a flexible network, if its bonds match), and the main spins and their couplings within 15%, in HSE06 or on a mesh if one was run. Spins and tensors are averaged over it, since the supercell and its k-point often have less symmetry than the defect. Where they split like nuclei by more than that, the group found is too low. A shell is the nuclei of one element that lie about as far from the defect's middle and whose principal values match within about 5% of the largest, by symmetry or by chance. Its values are their mean, and its place, neighbours and axis are those of one of them. Only the defect's own atoms, those with the most spin and the most strongly coupled are given, and none that lies nearly as close to the defect's image in the next cell. The values are for one frozen structure, whose spin can be gathered on fewer atoms than ESR finds. A real centre that hops or tunnels between like distortions shows their average, and one on another of the host's sites may differ.", "approximate_point_group": "Ci", "shells": [{"nucleus": "¹H", "count": 2, "role": "the defect's own and the one with the most spin in HSE06", "place_Å": "0.41 0.00 0.11", "neighbours": "1 H at 0.84 Å and 2 Hf at 2.05 to 2.48 Å", "spin_on_each_atom": {"HSE06": 0.21, "DD-PBE0": 0.208, "r²SCAN": 0.201, "PBEsol": 0.182}, "spin_in_its_sphere_in_HSE06": {"s": 0.035, "p": 0.007}, "isotropic_a_MHz": {"HSE06": 137, "DD-PBE0": 138, "r²SCAN": 142, "PBEsol": 124}, "axial_b_MHz": {"HSE06": 14.2, "DD-PBE0": 14.0, "r²SCAN": 14.2, "PBEsol": 11.8}, "principal_values_in_HSE06_MHz": [166, 125, 121], "axis_of_b_in_HSE06": "0.92 0.12 -0.37"}, {"nucleus": "¹⁷⁷Hf", "count": 2, "place_Å": "1.65 0.19 -1.50", "from_the_nearest_atom_with_the_most_spin_Å": 2.05, "neighbours": "2 H at 2.05 to 2.49 Å and 7 O at 2.07 to 2.28 Å", "spin_on_each_atom": {"HSE06": 0.132, "DD-PBE0": 0.131, "r²SCAN": 0.131, "PBEsol": 0.118}, "spin_in_its_sphere_in_HSE06": {"s": 0.003, "p": 0.005, "d": 0.146}, "isotropic_a_MHz": {"HSE06": 65.0, "DD-PBE0": 64.8, "r²SCAN": 59.9, "PBEsol": 56.4}, "axial_b_MHz": {"HSE06": 8.86, "DD-PBE0": 8.98, "r²SCAN": 7.87, "PBEsol": 8.39}, "principal_values_in_HSE06_MHz": [82.7, 57.8, 54.4], "axis_of_b_in_HSE06": "-0.56 -0.12 0.82"}, {"nucleus": "¹⁷O", "count": 2, "place_Å": "-2.36 1.31 0.13", "from_the_nearest_atom_with_the_most_spin_Å": 2.37, "neighbours": "4 Hf at 2.10 to 2.26 Å and 1 H at 2.37 Å", "spin_on_each_atom": {"HSE06": 0.027, "DD-PBE0": 0.027, "r²SCAN": 0.027, "PBEsol": 0.028}, "spin_in_its_sphere_in_HSE06": {"s": 0.001, "p": 0.013}, "isotropic_a_MHz": {"HSE06": -12.4, "DD-PBE0": -12.3, "r²SCAN": -14.7, "PBEsol": -9.36}, "core's_part_of_a_in_HSE06_MHz": 2.29, "axial_b_MHz": {"HSE06": -3.51, "DD-PBE0": -3.54, "r²SCAN": -3.7, "PBEsol": -3.48}, "principal_values_in_HSE06_MHz": [-19.5, -9.03, -8.83], "axis_of_b_in_HSE06": "0.79 -0.41 -0.45", "quadrupole_coupling_eQVzz/h_MHz": {"HSE06": -0.92, "DD-PBE0": -0.92, "r²SCAN": -0.91, "PBEsol": -0.86}, "η_in_HSE06": 0.33}, {"nucleus": "¹⁷⁷Hf", "count": 2, "place_Å": "-3.89 2.38 1.10", "from_the_nearest_atom_with_the_most_spin_Å": 4.39, "neighbours": "7 O at 2.04 to 2.25 Å", "spin_on_each_atom": {"HSE06": 0.007, "DD-PBE0": 0.008, "r²SCAN": 0.009, "PBEsol": 0.01}, "spin_in_its_sphere_in_HSE06": {"d": 0.007}, "isotropic_a_MHz": {"HSE06": 16.7, "DD-PBE0": 17.1, "r²SCAN": 16.6, "PBEsol": 20.1}, "axial_b_MHz": {"HSE06": 0.41, "DD-PBE0": 0.42, "r²SCAN": 0.38, "PBEsol": 0.45}, "principal_values_in_HSE06_MHz": [17.5, 16.4, 16.2], "axis_of_b_in_HSE06": "0.75 -0.61 -0.25"}, {"nucleus": "¹⁷⁷Hf", "count": 2, "place_Å": "3.88 2.80 -1.09", "from_the_nearest_atom_with_the_most_spin_Å": 4.62, "neighbours": "7 O at 2.05 to 2.25 Å", "spin_on_each_atom": {"HSE06": 0.006, "DD-PBE0": 0.006, "r²SCAN": 0.007, "PBEsol": 0.01}, "spin_in_its_sphere_in_HSE06": {"d": 0.005}, "isotropic_a_MHz": {"HSE06": 9.47, "DD-PBE0": 9.67, "r²SCAN": 8.92, "PBEsol": 11.5}, "axial_b_MHz": {"HSE06": -0.28, "DD-PBE0": -0.28, "r²SCAN": -0.29, "PBEsol": -0.35}, "principal_values_in_HSE06_MHz": [9.79, 9.69, 8.91], "axis_of_b_in_HSE06": "-0.30 0.14 0.94"}, {"nucleus": "¹⁷O", "count": 2, "place_Å": "-2.83 -1.27 -0.10", "from_the_nearest_atom_with_the_most_spin_Å": 2.73, "neighbours": "4 Hf at 2.13 to 2.28 Å", "spin_on_each_atom": {"HSE06": 0.023, "DD-PBE0": 0.023, "r²SCAN": 0.023, "PBEsol": 0.024}, "spin_in_its_sphere_in_HSE06": {"p": 0.009}, "isotropic_a_MHz": {"HSE06": -4.2, "DD-PBE0": -4.16, "r²SCAN": -5.72, "PBEsol": -2.86}, "core's_part_of_a_in_HSE06_MHz": 1.73, "axial_b_MHz": {"HSE06": -2.64, "DD-PBE0": -2.67, "r²SCAN": -2.84, "PBEsol": -2.65}, "principal_values_in_HSE06_MHz": [-9.48, -1.67, -1.44], "axis_of_b_in_HSE06": "0.74 0.47 -0.48", "quadrupole_coupling_eQVzz/h_MHz": {"HSE06": 0.71, "DD-PBE0": 0.7, "r²SCAN": 0.72, "PBEsol": 0.66}, "η_in_HSE06": 0.84}, {"nucleus": "¹⁷O", "count": 2, "place_Å": "0.01 1.00 1.92", "from_the_nearest_atom_with_the_most_spin_Å": 2.1, "neighbours": "3 Hf at 2.04 to 2.10 Å and 2 H at 2.10 to 2.30 Å", "spin_on_each_atom": {"HSE06": 0.01, "DD-PBE0": 0.011, "r²SCAN": 0.011, "PBEsol": 0.012}, "spin_in_its_sphere_in_HSE06": {"p": 0.002}, "isotropic_a_MHz": {"HSE06": -4.26, "DD-PBE0": -4.39, "r²SCAN": -5.29, "PBEsol": -4.03}, "core's_part_of_a_in_HSE06_MHz": 0.27, "axial_b_MHz": {"HSE06": -1.39, "DD-PBE0": -1.41, "r²SCAN": -1.46, "PBEsol": -1.39}, "principal_values_in_HSE06_MHz": [-7.04, -3.13, -2.61], "axis_of_b_in_HSE06": "-0.42 0.88 0.20", "quadrupole_coupling_eQVzz/h_MHz": {"HSE06": 1.15, "DD-PBE0": 1.12, "r²SCAN": 1.01, "PBEsol": 0.9}, "η_in_HSE06": 0.79}, {"nucleus": "¹⁷O", "count": 2, "place_Å": "-3.23 -1.34 2.51", "from_the_nearest_atom_with_the_most_spin_Å": 4.08, "neighbours": "4 Hf at 2.13 to 2.24 Å", "spin_on_each_atom": {"HSE06": 0.007, "DD-PBE0": 0.007, "r²SCAN": 0.007, "PBEsol": 0.008}, "spin_in_its_sphere_in_HSE06": {"p": 0.002}, "isotropic_a_MHz": {"HSE06": -3.19, "DD-PBE0": -3.19, "r²SCAN": -3.69, "PBEsol": -2.73}, "core's_part_of_a_in_HSE06_MHz": 0.28, "axial_b_MHz": {"HSE06": -0.74, "DD-PBE0": -0.74, "r²SCAN": -0.78, "PBEsol": -0.78}, "principal_values_in_HSE06_MHz": [-4.67, -2.57, -2.34], "axis_of_b_in_HSE06": "0.33 0.94 0.07", "quadrupole_coupling_eQVzz/h_MHz": {"HSE06": -0.6, "DD-PBE0": -0.6, "r²SCAN": -0.61, "PBEsol": -0.6}, "η_in_HSE06": 0.5}], "agreement_between_methods": {"about": "Each is against HSE06. The overlap is 1 − Σ|s − s′|/Σ(|s| + |s′|) over all atoms, and is 1 where their spins are the same. The counts and the mean are over the shells above that have a principal value of 5 MHz or more in HSE06, and the mean is of the changes' sizes, in the principal value whose axis lies nearest to that of HSE06's largest. DD-PBE0 has nearly HSE06's share of exact exchange in this host, so their agreement is little test.", "DD-PBE0": {"overlap_of_the_atoms'_spins": 0.99, "shells_with_the_same_sign_of_a": "7 of 7", "same_strongest_shell": true, "mean_change_in_the_largest_principal_value_percent": 1}, "r²SCAN": {"overlap_of_the_atoms'_spins": 0.98, "shells_with_the_same_sign_of_a": "7 of 7", "same_strongest_shell": true, "mean_change_in_the_largest_principal_value_percent": 10}, "PBEsol": {"overlap_of_the_atoms'_spins": 0.91, "shells_with_the_same_sign_of_a": "7 of 7", "same_strongest_shell": true, "mean_change_in_the_largest_principal_value_percent": 14}}, "host_crystal": {"space_group": "P2_1/c", "primitive_cell_Å": ["5.1136 0.0000 -0.0068", "0.0000 5.1816 0.0000", "-0.8647 0.0000 5.2237"], "supercell_matrix": [[-1, 2, -1], [1, 2, 1], [2, -1, -1]], "nearest_image_Å": 12.4}, "run_times": ["a rough start in PBEsol or PBEsol+U, an HSE06 relaxation, and the couplings in HSE06 and then in the three other methods, in VASP (146 atoms): 5,231 s on 16 vCPUs (AMD EPYC)."]}